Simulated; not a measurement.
{"formula": "RbMgMnCl6", "space_group": "C2", "property": "relaxed structure and formation energy", "method": {"name": "r²SCAN+U+rVV10 (U = 1.7 eV on Mn)", "program": "dft", "known_error": "On oxides and halides with a U in our tests, it missed measured formation enthalpies by 0.03 eV per atom and volumes by 2% on average. Its competing phases and elements may have used any of our builds. Put on one zero, their energies agreed within 0.13 meV per atom in nine of ten, but about one magnetic run in fifty ended in another state."}, "notes": ["A learned potential took the relaxation's first steps, and DFT finished it. No distortion of lower symmetry was looked for, except any that an order of spins or orbitals brings, so the crystal may be unstable against one.", "The hull is built from a list of measured and predicted phases of these elements, in the same method. Most of those were relaxed by a learned potential and then loosely by DFT, which in a few left the potential's cell as it was.", "The energies of the metals with a U, and of O₂, F₂ and Cl₂, each have a shift that is fitted to measured formation enthalpies.", "A label such as Cl1 counts that element's sites, in the structure's order.", "The formation energy is relative to bcc Rb, hcp Mg, Mn's fitted energy and Cl₂'s fitted energy.", "Our list of phases has no other structure of this formula, so none was compared.", "In our tests on five chlorides and bromides, the gap in r²SCAN with a U was up to 1.5 eV too narrow.", "r²SCAN+U+rVV10 can choose the wrong magnetic order, or give one to a crystal that really has none."], "caution": "Some of these results are doubtful; see the notes after them.", "values": {"formation_energy_eV_per_atom": -1.778, "energy_above_hull_meV_per_atom": 48, "band_gap_eV": 0.76, "gap_is_direct": false, "least_direct_gap_eV": 0.8, "density_g_per_cm3": 2.49, "volume_Å3_per_atom": 28.02, "magnetic_order": "ferromagnetic", "kind_of_order_is_decided_in_this_method": false, "net_moment_μB_per_formula_unit": 4.0, "dimensions_of_bonding": 3, "is_polar": true, "nearest_neighbours_Å": {"Mn–Cl": 2.31, "Mg–Cl": 2.41, "Rb–Cl": 3.22}, "neighbours": {"Rb": "6 Cl (2 at 3.22, 2 at 3.24 and 2 at 3.25 Å) [RbCl₆ octahedron, angles 75 to 109°]", "Mg": "6 Cl (2 at 2.41 and 4 at 2.53 Å) [MgCl₆ octahedron, angles 77 to 105°]", "Mn": "6 Cl (2 at 2.31, 2 at 2.33 and 2 at 2.59 Å) [MnCl₆ octahedron, uneven bonds, angles 84 to 97°]", "Cl1": "1 Mn at 2.31 Å, 1 Mg at 2.53 Å and 1 Rb at 3.24 Å", "Cl2": "1 Mn at 2.33 Å, 1 Mg at 2.53 Å and 1 Rb at 3.25 Å", "Cl3": "1 Mg at 2.41 Å, 1 Mn at 2.59 Å and 1 Rb at 3.22 Å"}, "shortest_distances_of_other_pairs_Å": {"Mg–Mn": 3.66}, "lowest_mixture_of_other_formulas": [{"formula": "Rb2MnCl6", "space_group": "Fm-3m", "share_of_atoms": 0.5, "formation_energy_eV_per_atom": -1.671, "structure_is_from": "the Materials Project"}, {"formula": "MgCl2", "space_group": "R-3m", "share_of_atoms": 0.333, "formation_energy_eV_per_atom": -2.155, "structure_is_from": "the Materials Project"}, {"formula": "MnCl2", "space_group": "R-3m", "share_of_atoms": 0.167, "formation_energy_eV_per_atom": -1.635, "structure_is_from": "the Materials Project"}], "energy_above_that_mixture_meV_per_atom": 48}, "structure": {"cell": {"a": 6.524, "b": 10.646, "c": 7.269, "beta": 92.59}, "sites": [["Rb", "2a", 0, 0, 0], ["Mg", "2b", 0, 0.6712, 0.5], ["Mn", "2b", 0, 0.3265, 0.5], ["Cl", "4c", 0.131, 0.4854, 0.6881], ["Cl", "4c", 0.1767, 0.1776, 0.6801], ["Cl", "4c", 0.1896, 0.8093, 0.7087]], "relaxed_in": "r²SCAN+U+rVV10 (U = 1.7 eV on Mn)", "before_relaxation": {"source": "a calculated one from the Alexandria database", "space_group": "C2", "cell": {"a": 6.657, "b": 10.83, "c": 7.41, "beta": 92.37}, "sites": [["Rb", "2a", 0, 0, 0], ["Mg", "2b", 0, 0.6751, 0.5], ["Mn", "2b", 0, 0.3307, 0.5], ["Cl", "4c", 0.1215, 0.4869, 0.6859], ["Cl", "4c", 0.1733, 0.1855, 0.6761], ["Cl", "4c", 0.1886, 0.8096, 0.7065]]}}, "notes_on_the_results": {"notes": ["Through its 6 Cl, Mg shares edges with 3 Mn. Through its 6 Cl, Mn shares edges with 3 Mg. That count leaves out Rb.", "The magnetic order is undecided, since the lowest states are too close to rank with confidence.", "Occupations of the d shells' natural orbitals, out of 1 for each spin, with U = 1.7 eV on Mn: Mn, majority 1.00 × 3, 0.99, 0.61 and minority 0.24, 0.15, 0.06, 0.05 × 2.", "The electrons with a U may settle in several states, and this is the lowest that a search found in this cell.", "The band gap is indirect, from Γ to a point near k = (0, 0.69, 0.5). Both edges of the gap belong to the majority spin. The least direct gap within one spin lies at a point near k = (0.01, 0.6, 0.49). Here k is in the reciprocal axes of the conventional cell."]}, "run_times": {"relaxation_and_ground_state": ["The learned potential PET-OMat, first guess at the structure, which DFT may not use (9 atoms): 8 s on 4 vCPUs (Intel Xeon).", "r²SCAN+U+rVV10 single point, 5 runs (9 atoms, spin-polarised): from 12 s (3×3×3 k-mesh, light settings) to 26 s (72 k-points, light settings) on 4 vCPUs (Intel Xeon), summing to 1.7 min.", "r²SCAN+U+rVV10 single point, 13 runs (spin-polarised): from 5 s (9 atoms, 90 k-points, light settings) to 19 s (18 atoms, 54 k-points, light settings) on 16 vCPUs, summing to 2.5 min.", "r²SCAN+U+rVV10 search for the lowest filling of the orbitals, 2 runs (9 atoms, 12 k-points, spin-polarised, light settings): 23 s each on 4 vCPUs (Intel Xeon).", "r²SCAN+U+rVV10 relaxation (9 atoms, 72 k-points, spin-polarised, 7 steps): 12 s on 16 vCPUs (AMD EPYC).", "r²SCAN+U+rVV10 single point with band energies, 3 runs (9 atoms, 192 k-points, spin-polarised): from 11 s (bands at 28 k-points) to 66 s (bands at 167 k-points) on 16 vCPUs, summing to 98 s.", "Together these used 79 vCPU-minutes."]}}